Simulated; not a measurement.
{"material": "amorphous Ge₃₆Se₆₄", "family": "selector and phase-change alloys", "design": {"base": "Se", "second": "Ge", "second_percent": 36, "third": null, "third_percent": 0, "fourth": null, "fourth_percent": 0}, "nominal_atomic_percent": {"Ge": 36.0, "Se": 64.0}, "method": "One cell of this glass, which learned potentials quenched from the melt and DFT then relaxed. One cell's values scatter about the glass's. The melts were cooled under a load, which was chosen to bring six trial glasses near their measured densities. So fast a quench leaves more disorder than a real glass has, and the composition may really crystallise or unmix. VASP then calculated the cells in r²SCAN+rVV10 at one k-point, without spin. A cell counts as relaxed if no force is over 0.15 eV/Å. A learned potential proposes how the ions follow a strain or a field, and directions in which it slides are pinned. That can leave one cell's modulus a fifth too high. The moduli are Voigt's averages, an upper bound. Neighbours are counted within 0.4 Å of the sum of their covalent radii but not across four-membered rings, and their means are over the atoms. The mean bond length averages each kind of bond's median. The formation energy is from the elements' crystals and molecules, whose runs had their own cutoff and k-meshes, with no correction. The electrons' responses are plain r²SCAN's. The spectrum is of independent electrons on a finer mesh, with the empty bands raised by HSE06's shift. Tauc's line is fitted where α is 100,000 to 400,000 per cm. The index is at 1550 nm, from that spectrum alone. The index leaves out the defects' absorption, below the Tauc gap or under 0.25 eV in r²SCAN. A nearly gapless cell's index can be a fifth from the others'.", "check_against_measurements": {"summary": "Against measurements on chalcogenide films and glasses, this method's mean error, and its root-mean-square error in a change, were: density 3% low and 4% (32 cases, and 1 with no value); Young's modulus 14% low and 20% (32 cases); index 7% high and 11% (18 cases); dielectric constant κ 4% high and 24% (8 cases, and 2 with no value); Tauc gap 22% low and 29% (27 cases). Over amorphous materials of all sorts, they were 1% high and 2% for 50 bond lengths, and 1% high and 13% for 53 coordination numbers. Between like materials the Tauc gap did no better than predicting no change. There were too few cases to judge dielectric constant κ. No formation energy or thermal conductivity was compared.", "properties": {"density": {"bar": "met", "least_change_taken_as_resolved": "10%"}, "Young's modulus": {"bar": "missed, with an error in a change of 20%, against a bar of 13% and 44% for predicting no change", "least_change_taken_as_resolved": "22%"}, "refractive index": {"bar": "missed, with an error in a change of 11%, against a bar of 3.5% and 22% for predicting no change", "least_change_taken_as_resolved": "13%"}, "mean bond length": {"bar": "missed, with an error in a change of 2.7% among films, against a bar of 2% and 22% for predicting no change", "least_change_taken_as_resolved": "4%"}, "mean coordination number": {"bar": "missed, with an error in a change of 13% (15% among films), against a bar of 10% and 69% for predicting no change", "least_change_taken_as_resolved": "17%"}}, "failed": {"Tauc gap, between like materials": "an error in a change of 29%, against a bar of 9% and 24% for predicting no change"}}, "atoms_in_the_cell": {"Ge": 36, "Se": 64}, "density_g_per_cm3": 4.212, "youngs_modulus_gpa": 16.836, "mean_coordination": 2.72, "mean_bond_length_angstrom": 2.389, "formation_energy_ev_per_atom": -0.201, "static_dielectric_constant": 8.636, "refractive_index": 2.523, "tauc_gap_ev": 1.372, "bulk_modulus_gpa": 12.291, "shear_modulus_gpa": 6.62, "electronic_dielectric_constant": 6.151, "hse06_gap_between_levels_at_gamma_ev": 1.717, "failures": [], "structure_from_the_learned_potential": {"cubic_cell_side_angstrom": 14.352, "positions_angstrom": {"Ge": [[11.614, 1.606, 14.118], [4.985, 0.506, 2.684], [9.297, 10.991, 11.022], [6.628, 8.565, 5.038], [2.82, 8.241, 13.028], [0.517, 3.336, 5.626], [1.97, 2.081, 8.735], [3.341, 5.74, 0.435], [8.718, 14.265, 7.828], [3.929, 11.41, 11.848], [12.683, 4.88, 8.732], [5.105, 3.938, 8.65], [13.969, 11.699, 4.443], [11.98, 5.606, 2.73], [11.895, 9.846, 12.471], [9.742, 4.369, 1.034], [3.177, 11.416, 3.499], [1.53, 0.591, 3.223], [2.355, 9.02, 9.44], [6.388, 11.432, 2.368], [10.986, 11.833, 6.451], [14.067, 13.45, 13.021], [7.524, 11.094, 7.446], [10.782, 12.868, 13.972], [4.196, 12.667, 5.534], [13.386, 7.556, 10.14], [1.647, 9.026, 5.84], [5.068, 3.968, 12.499], [12.098, 1.92, 7.455], [0.016, 3.049, 1.807], [2.102, 14.199, 10.733], [6.113, 3.767, 1.724], [12.491, 8.58, 5.074], [7.285, 6.095, 6.751], [6.721, 12.887, 13.354], [8.04, 2.651, 6.969]], "Se": [[5.689, 2.798, 6.679], [10.888, 7.029, 4.33], [6.277, 5.993, 8.915], [2.782, 4.331, 12.991], [9.086, 4.639, 6.34], [11.552, 0.077, 1.498], [1.567, 7.274, 0.459], [13.032, 9.925, 3.208], [2.794, 4.22, 8.077], [5.064, 7.383, 13.994], [8.858, 0.863, 5.66], [0.991, 11.289, 6.342], [3.314, 0.799, 4.735], [8.285, 9.712, 9.239], [12.288, 13.247, 5.007], [8.538, 13.125, 11.633], [2.082, 10.434, 13.008], [3.69, 10.989, 9.507], [2.674, 9.084, 3.709], [9.566, 9.461, 12.851], [10.847, 3.528, 2.986], [3.088, 7.993, 7.423], [7.709, 5.498, 1.549], [6.685, 2.203, 3.344], [7.171, 9.21, 2.848], [8.52, 8.085, 6.403], [13.759, 1.68, 3.771], [9.554, 2.752, 13.68], [13.126, 7.82, 12.485], [11.852, 9.735, 7.07], [12.939, 11.315, 14.063], [11.651, 11.045, 10.462], [11.992, 2.91, 9.711], [4.065, 4.846, 2.451], [5.962, 10.596, 12.629], [6.241, 13.131, 4.128], [5.621, 6.408, 5.089], [6.693, 13.134, 8.25], [13.315, 3.267, 14.076], [0.333, 5.629, 9.762], [6.114, 6.173, 12.29], [11.149, 6.24, 0.602], [2.018, 1.826, 1.283], [8.583, 1.853, 9.133], [3.3, 0.127, 8.678], [0.287, 1.324, 7.177], [1.279, 2.078, 10.987], [12.626, 4.292, 6.354], [0.029, 5.227, 2.855], [5.539, 10.174, 6.443], [11.396, 6.871, 9.005], [4.237, 11.329, 1.362], [8.878, 11.494, 5.482], [8.104, 12.105, 0.945], [5.417, 2.617, 10.614], [0.279, 12.74, 10.701], [10.743, 13.178, 8.41], [1.008, 12.596, 2.629], [5.94, 2.461, 14.098], [0.058, 9.558, 9.345], [11.885, 0.173, 12.225], [3.705, 13.713, 12.408], [14.334, 7.346, 5.86], [2.903, 7.225, 10.907]]}}, "structure_relaxed_by_dft": {"cubic_cell_side_angstrom": 14.46, "positions_angstrom": {"Ge": [[11.57, 1.735, 14.252], [5.112, 0.346, 2.575], [9.497, 11.156, 11.017], [6.785, 8.549, 5.066], [2.888, 8.345, 13.106], [0.184, 3.464, 5.645], [1.881, 2.09, 8.759], [3.35, 5.725, 0.373], [8.872, 14.273, 7.767], [4.002, 11.506, 11.873], [12.767, 5.129, 9.042], [5.064, 3.936, 8.679], [14.236, 11.615, 4.319], [11.932, 5.688, 2.633], [12.095, 10.127, 12.583], [9.643, 4.564, 0.865], [3.277, 11.398, 3.547], [1.239, 0.413, 4.002], [2.409, 9.157, 9.485], [6.524, 11.358, 2.324], [11.205, 11.836, 6.337], [14.135, 13.765, 13.257], [7.725, 11.089, 7.405], [10.831, 13.061, 14.094], [4.363, 12.735, 5.51], [13.61, 7.787, 10.37], [1.716, 9.02, 5.89], [5.055, 3.968, 12.493], [12.016, 2.26, 7.685], [14.132, 2.995, 2.246], [2.178, 14.304, 10.839], [6.119, 3.705, 1.589], [12.663, 8.537, 5.083], [7.285, 6.074, 6.805], [6.814, 12.839, 13.399], [8.073, 2.593, 7.042]], "Se": [[5.72, 2.73, 6.771], [10.976, 7.065, 4.338], [6.219, 5.998, 8.948], [2.785, 4.365, 12.998], [9.102, 4.614, 6.492], [11.355, 0.199, 1.526], [1.605, 7.311, 0.393], [13.274, 9.789, 3.189], [2.772, 4.2, 8.063], [5.089, 7.357, 14.045], [8.873, 0.864, 5.633], [1.033, 11.273, 6.326], [3.669, 0.577, 4.663], [8.61, 9.802, 9.22], [12.556, 13.19, 4.897], [8.573, 13.224, 11.643], [2.141, 10.554, 13.05], [3.732, 11.134, 9.525], [2.829, 9.034, 3.806], [9.779, 9.59, 12.824], [10.613, 3.699, 2.847], [3.181, 8.085, 7.506], [7.546, 5.575, 1.363], [6.821, 2.139, 3.155], [7.433, 9.209, 2.905], [8.622, 8.002, 6.5], [13.038, 2.153, 4.194], [9.601, 2.944, 13.598], [13.446, 8.175, 12.704], [12.0, 9.737, 7.044], [13.049, 11.596, 14.252], [11.88, 11.347, 10.572], [12.004, 3.157, 9.989], [4.071, 4.757, 2.361], [6.013, 10.592, 12.591], [6.431, 13.084, 4.027], [5.696, 6.416, 5.081], [6.861, 13.126, 8.207], [13.361, 3.246, 0.004], [0.388, 5.82, 9.953], [6.121, 6.157, 12.297], [11.108, 6.414, 0.51], [1.71, 1.868, 2.072], [8.7, 1.709, 9.162], [3.141, 0.081, 8.648], [0.055, 1.486, 7.317], [1.356, 2.083, 11.074], [12.574, 4.605, 6.692], [14.293, 5.342, 2.861], [5.729, 10.17, 6.443], [11.524, 7.133, 9.426], [4.36, 11.159, 1.396], [9.057, 11.534, 5.429], [8.224, 11.898, 0.812], [5.425, 2.605, 10.614], [0.328, 12.864, 11.015], [10.939, 13.225, 8.283], [1.207, 12.533, 2.633], [5.922, 2.432, 14.055], [0.127, 9.725, 9.392], [11.914, 0.266, 12.371], [3.935, 13.834, 12.396], [0.038, 7.35, 6.0], [3.017, 7.392, 10.955]]}}, "run_times": ["melt and quench on a learned NEP in LAMMPS, and an anneal on PET-MAD-S 1.6, 6 runs (100 atoms): 1,339 to 1,362 s each on 4 vCPUs (AMD EPYC).", "r²SCAN+rVV10 relaxation in VASP, 6 runs (100 atoms): 632 to 1,674 s each on 16 vCPUs (AMD EPYC, Intel Xeon).", "r²SCAN response to a field in VASP, 4 runs (100 atoms): 1,299 to 1,549 s each on 16 vCPUs (AMD EPYC).", "r²SCAN+rVV10 force constants in VASP, 4 runs (100 atoms): 442 to 627 s each on 16 vCPUs (AMD EPYC, Intel Xeon).", "r²SCAN+rVV10 elastic constants in VASP, 6 runs (100 atoms): 721 to 1,380 s each on 16 vCPUs (AMD EPYC, Intel Xeon).", "HSE06 levels in VASP, 4 runs (100 atoms): 138 to 206 s each on 16 vCPUs (AMD EPYC).", "r²SCAN optical spectrum in VASP, 4 runs (100 atoms): 346 to 585 s each on 16 vCPUs (AMD EPYC, Intel Xeon)."]}